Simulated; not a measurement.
{"formula": "C3H12NNaO8P2", "space_group": "P-1", "property": "point defect", "of": {"defect": "S on O's site", "site": ["O", "2i", 0.3603, 0.2997, 0.9727]}, "method": {"name": "HSE06 supercell at one k-point, with the atoms held where r²SCAN+rVV10 left them after a search in PBEsol, and corrected for its size", "program": "VASP 6.6.1, with our DFT code for the band gap and the permittivities, and pydefect 0.10.1 for the correction", "known_error": "This sort of defect wasn't checked systematically, but donors' levels deeper than 0.1 eV were 0.3 eV from measured ones on average, and anion vacancies' 0.5 eV; it binds localised holes less deeply than our study in r²SCAN, by up to 2 eV in the widest gaps."}, "notes": ["An electron that might trap itself beside it wasn't sought.", "The remaining notes are on the crystal's structure and ground state.", "The gap in r²SCAN+rVV10 is typically 20 to 30% too narrow, by our tests."], "caution": "Some of these results are doubtful; see the notes after them.", "values": {"stable_charges": null, "transition_levels": null}, "structure": {"cell": {"a": 5.827, "b": 9.062, "c": 9.229, "alpha": 85.86, "beta": 77.03, "gamma": 87.71}, "sites": [["Na", "2i", 0.2012, 0.3996, 0.3808], ["C", "2i", 0.1155, 0.0143, 0.8091], ["C", "2i", 0.1696, 0.9446, 0.6597], ["C", "2i", 0.3363, 0.8088, 0.6459], ["P", "2i", 0.2363, 0.6614, 0.7929], ["P", "2i", 0.3518, 0.744, 0.457], ["O", "2i", 0.0177, 0.3701, 0.1955], ["O", "2i", 0.1587, 0.6387, 0.4594], ["O", "2i", 0.261, 0.7279, 0.942], ["O", "2i", 0.3567, 0.8772, 0.3472], ["O", "2i", 0.3603, 0.2997, 0.9727], ["O", "2i", 0.3962, 0.3389, 0.5783], ["O", "2i", 0.4133, 0.5331, 0.7595], ["O", "2i", 0.4305, 0.1597, 0.3411], ["N", "2i", 0.0133, 0.1656, 0.7876], ["H", "2i", -0.0154, 0.9519, 0.8908], ["H", "2i", 0.0045, 0.9144, 0.6333], ["H", "2i", 0.0432, 0.785, 0.113], ["H", "2i", 0.1352, 0.2316, 0.7167], ["H", "2i", 0.1321, 0.8414, 0.2604], ["H", "2i", 0.2483, 0.0284, 0.5735], ["H", "2i", 0.2291, 0.3285, 0.0559], ["H", "2i", 0.2725, 0.0255, 0.8525], ["H", "2i", 0.3809, 0.3856, 0.9002], ["H", "2i", 0.4251, 0.7161, 0.9705], ["H", "2i", 0.3958, 0.4235, 0.6462], ["H", "2i", 0.4124, 0.0509, 0.3424]], "relaxed_in": "r²SCAN+rVV10", "starting_structure": "a measured one from the Crystallography Open Database"}, "ground_state": {"method": "r²SCAN+rVV10", "program": "our DFT code", "energy_above_hull_meV_per_atom": 109, "magnetic_order": "none"}, "notes_on_the_results": {"notes": ["Charges from +2 to −2 were calculated, in a supercell of 108 atoms whose images lie 9.7 Å apart. There, at one mean-value k-point, away from Γ, VASP relaxed 16 defect structures with PBEsol, and then, with r²SCAN+rVV10, the best at each charge that the defect held. A relaxation stops, often at its first step in the second functional, once it is predicted to gain under 4 meV more in the first or 8 meV in the second, and that gain is counted. One that runs out of steps may have up to 50 meV left. The size correction (after Kumagai and Oba) uses a static permittivity of 4.3 to 5.6 by axis. Of three sites it is on the one that is lowest at a charge of 0, by 0.09 and 0.22 eV in PBEsol. Its other charges were started only there, and on another site its levels may differ. Of the eight sites that O has, only three were calculated.", "VASP then ran HSE06 on four of the defect's structures and on the perfect cell, with the atoms held. Those are the states that were stable in r²SCAN or might become so, and the hybrid hasn't tested any other charge. The valence-band top is the perfect cell's highest level, moved by r²SCAN's step from its k-point to the true top, and the gap of 6.7 eV is HSE06's by our DFT code.", "Its levels in HSE06 aren't settled, since the study in r²SCAN, with self-interaction taken out, traps a hole on it, and the hybrid binds it less than that study does, and by under 0.6 eV if at all, on a structure from that study.", "Counting from the valence-band top, the study from r²SCAN+rVV10's energies, in the same gap, has (+1/0) at 1.36 eV; (0/−2) at 4.58 eV. That study's energy at a charge of +1 isn't plain r²SCAN's, whose self-interaction tends to spread a carrier. The trapped hole's energy is taken from its orbital, as calculated in the same structure without that carrier.", "These further numbers aren't settled. By HSE06's own states, at +1, 0, −1 and −2, (+1/0) lies 0.58 eV above the valence-band top, and (0/−2) lies 1.95 eV below the conduction-band bottom."]}, "run_times": {"this_property": ["Our DFT code, r²SCAN single point, 2 runs (54 atoms): 8 s (24 k-points) and 18 s (84 k-points) on 16 vCPUs (AMD EPYC).", "Our DFT code, r²SCAN single point with band energies, 2 runs (54 atoms, 24 k-points): 17 s (bands at 29 k-points) and 20 s (bands at 85 k-points) on 16 vCPUs (AMD EPYC).", "Our DFT code, HSE06 single point (54 atoms, 12 k-points): 1.9 min on 16 vCPUs (AMD EPYC).", "Our DFT code, r²SCAN single point with band energies (54 atoms, 40 k-points, bands at 4 k-points): 12 s on 16 vCPUs (AMD EPYC).", "Our DFT code, r²SCAN DFPT Γ-point phonons, permittivity and Born charges with their ground state (54 atoms, 24 k-points, further k-points of its own for the field's response): 2.5 min on 16 vCPUs (AMD EPYC).", "pydefect, finite-size charge corrections, 38 runs: 2 to 6 s each on 4 vCPUs, summing to 1.8 min.", "Its runs, timed or not, include those on the perfect crystal, and the semilocal search for the defect's structures."]}}